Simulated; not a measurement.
{"formula": "Zn3In2S6", "space_group": "P3m1", "property": "second-order optical susceptibility", "method": {"name": "r²SCAN perturbation theory to third order, for the electrons at low frequency with the ions held, on the structure from r²SCAN+rVV10", "program": "The DFT code, with our own scripts for the figures over directions", "known_error": "The error of these figures isn't known, since our tests against measurement counted no such run."}, "notes": ["The response has local fields but no excitons, and keeps r²SCAN's own gap, which is about 0.3 eV on its k-mesh, though a mesh can miss the band edges."], "caution": "Some of these results are doubtful; see the notes after them.", "values": {"powder_d_pm_per_V": null, "largest_d_with_pump_and_harmonic_polarised_alike_pm_per_V": null}, "structure": {"cell": {"a": 3.859, "c": 18.157}, "sites": [["Zn", "1a", 0, 0, 0], ["Zn", "1a", 0, 0, 0.4221], ["Zn", "1b", "1/3", "2/3", 0.5892], ["In", "1b", "1/3", "2/3", 0.1845], ["In", "1c", "2/3", "1/3", 0.7957], ["S", "1a", 0, 0, 0.2401], ["S", "1a", 0, 0, 0.556], ["S", "1a", 0, 0, 0.8764], ["S", "1b", "1/3", "2/3", 0.0461], ["S", "1b", "1/3", "2/3", 0.3847], ["S", "1b", "1/3", "2/3", 0.7232]], "relaxed_in": "r²SCAN+rVV10", "starting_structure": "a calculated one from the Materials Project"}, "ground_state": {"method": "r²SCAN+rVV10", "program": "dft", "energy_above_hull_meV_per_atom": 78, "magnetic_order": "none"}, "notes_on_the_results": {"notes": ["This run failed a check, so its figures are only in these notes, as calculated, and aren't given as values. In r²SCAN+rVV10 the least direct gap is only 0.32 eV, under our limit of 0.7 eV, below which a response of third order depends strongly on the gap, and may not be converged.", "d = χ⁽²⁾/2 in pm/V, with x along a and z along c: d₂₂ = +130, d₃₁ = +109, d₃₃ = −73.7, and symmetry gives the rest.", "Kurtz and Perry's root mean square over orientations, as for a powder, is 136 pm/V. With the pump and its harmonic polarised alike, d reaches 205 pm/V, at θ = 67° from z and φ = −30° from x.", "The electrons' refractive index at low frequency is 2.661 for light polarised across c and 2.776 along it. Miller's ratio, the powder's d over the cube of the mean susceptibility of 6.29, is 0.546 pm/V. The run bounds its own numerical error at 0.16 pm/V in an entry of d.", "The remaining notes are on the crystal's structure and ground state.", "In r²SCAN+rVV10, a gap as narrow as this crystal's is often half the real one, or less."]}, "run_times": {"this_property": ["r²SCAN DFPT Raman tensors and χ⁽²⁾ with their ground state (11 atoms, 72 k-points, 1,296-point k-mesh for the density and further k-points of its own for the field's response): 12 min on 16 vCPUs (AMD EPYC)."]}}